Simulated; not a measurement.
{"formula": "BaSn2O2(OH)2", "space_group": "P2_1/m", "property": "Pockels effect", "method": {"name": "the symmetry of the structure as r²SCAN+rVV10 relaxed it, within 0.03 Å", "program": "dft", "known_error": "It is exact for that structure, but the relaxation can lose a weak distortion, and can't find one that the starting structure's symmetry forbids."}, "notes": ["The values leave out spin–orbit coupling.", "The remaining notes are on the crystal's structure and ground state.", "The gap in r²SCAN+rVV10 is typically 20 to 30% too narrow, by our tests."], "structure": {"cell": {"a": 7.181, "b": 5.731, "c": 7.514, "beta": 108.46}, "sites": [["Ba", "2e", 0.191, 0.25, 0.4351], ["Sn", "2e", 0.0873, 0.25, 0.8927], ["Sn", "2e", 0.6475, 0.25, 0.1425], ["O", "2e", 0.5289, 0.25, 0.3593], ["O", "2e", 0.7942, 0.25, 0.7081], ["O", "4f", 0.1466, 0.5013, 0.7247], ["H", "2e", 0.6348, 0.25, 0.4805], ["H", "2e", 0.7042, 0.25, 0.7808]], "relaxed_in": "r²SCAN+rVV10", "starting_structure": "a measured one from the Crystallography Open Database"}, "values": {"largest_r_pm_per_V": 0.0, "largest_n3r_pm_per_V": 0.0, "largest_n3r_over_the_permittivity_along_the_field_pm_per_V": 0.0}, "ground_state": {"method": "r²SCAN+rVV10", "program": "dft", "energy_above_hull_meV_per_atom": 30, "magnetic_order": "none"}, "notes_on_the_results": {"notes": ["It is zero, since the crystal has an inversion centre.", "The remaining notes are on the crystal's structure and ground state.", "The crystal's relaxation began in space group P2_1 with 18 atoms in the primitive cell, and ended within 0.03 Å of the higher symmetry of space group P2_1/m."]}}